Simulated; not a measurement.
{"material": "amorphous Nb₇₂Ge₁₄Zr₁₄ oxide", "nominal_atomic_percent": {"Ge": 4.17, "Nb": 21.43, "O": 70.24, "Zr": 4.17}, "how_its_cells_were_made": "The learned potential PET-MAD-S 1.6 cooled 6 melts of about 101 atoms (starting temperature 3000 to 3900 K) at 65 to 87 K/ps, with its pressure corrected to DFT's, to 45% of their starting temperature, and then to 300 K in a few ps. VASP, in r²SCAN+rVV10 without spin, then relaxed each glass's atoms and volume at 0 K. Springs kept the hot anions from pairing. So fast a quench leaves more disorder than a real glass has, and the composition may really crystallise or unmix.", "cell": "Number 1 of 6. One cell's values scatter about the glass's.", "atoms_in_the_cell": {"Ge": 4, "Nb": 22, "O": 71, "Zr": 4}, "structure": {"method": "A learned potential's quench, last relaxed in r²SCAN+rVV10 by our DFT code.", "cubic_cell_side_angstrom": 11.325, "positions_angstrom": {"Ge": [[4.85, 4.39, 4.98], [10.09, 7.36, 6.76], [2.66, 6.22, 6.0], [0.15, 5.77, 4.67]], "Nb": [[0.24, 4.84, 0.71], [0.45, 2.66, 5.43], [9.05, 6.93, 2.48], [8.8, 2.05, 3.55], [4.86, 9.82, 10.09], [7.97, 9.34, 0.2], [6.82, 7.21, 8.81], [2.72, 10.42, 1.19], [9.79, 10.04, 3.4], [10.34, 8.6, 9.43], [10.87, 10.81, 6.8], [8.22, 3.06, 0.71], [4.32, 1.47, 9.54], [0.36, 7.91, 1.01], [5.15, 10.56, 4.29], [9.33, 1.0, 9.38], [3.77, 1.35, 5.97], [1.56, 6.43, 9.17], [5.7, 0.6, 1.38], [6.72, 4.32, 9.39], [6.91, 1.76, 6.66], [3.04, 9.28, 7.4]], "O": [[2.12, 0.85, 1.95], [10.65, 9.92, 5.09], [0.01, 7.28, 5.57], [9.85, 9.05, 7.31], [5.56, 5.73, 9.0], [10.93, 1.39, 10.54], [0.68, 4.97, 10.28], [8.48, 2.55, 9.97], [3.11, 10.81, 8.92], [10.55, 5.66, 3.23], [10.6, 8.34, 2.54], [8.49, 10.13, 1.73], [1.32, 10.63, 7.08], [10.29, 2.92, 4.01], [7.79, 6.01, 3.36], [9.55, 1.7, 1.71], [5.26, 2.97, 9.96], [10.83, 10.4, 8.99], [8.01, 5.71, 9.04], [1.74, 8.34, 8.25], [4.15, 0.26, 11.28], [8.5, 8.28, 9.58], [0.65, 7.83, 10.39], [1.32, 11.04, 11.22], [8.79, 6.51, 6.05], [7.09, 1.43, 0.56], [8.56, 8.35, 3.83], [10.28, 6.45, 0.85], [7.66, 3.21, 2.52], [4.63, 2.11, 1.57], [9.86, 3.99, 0.63], [6.78, 7.78, 7.11], [2.5, 1.97, 9.61], [6.9, 3.3, 7.82], [7.96, 7.64, 1.05], [10.15, 9.03, 0.0], [3.71, 10.67, 5.84], [10.92, 1.2, 8.04], [1.37, 6.32, 1.31], [8.27, 0.85, 7.67], [10.88, 1.01, 5.6], [6.0, 0.33, 5.7], [7.09, 4.36, 11.31], [1.67, 9.06, 1.86], [1.51, 2.81, 4.01], [3.48, 9.19, 11.24], [2.11, 2.01, 6.45], [5.98, 5.68, 5.13], [11.03, 10.99, 2.41], [5.91, 8.96, 4.53], [8.54, 10.96, 10.31], [11.26, 4.43, 5.85], [3.13, 6.4, 9.82], [1.88, 5.89, 4.44], [6.21, 8.38, 10.23], [6.31, 0.29, 3.14], [1.67, 5.85, 7.39], [5.7, 0.0, 9.37], [4.16, 10.43, 2.55], [7.91, 2.43, 5.3], [4.55, 8.81, 8.39], [8.78, 0.2, 3.99], [1.15, 3.23, 1.36], [3.73, 4.88, 6.22], [3.74, 1.35, 4.12], [3.25, 7.88, 6.08], [5.25, 2.8, 5.64], [10.62, 6.93, 8.41], [6.15, 10.17, 0.45], [4.74, 1.56, 7.66], [4.07, 4.13, 3.45]], "Zr": [[0.21, 1.2, 1.15], [3.02, 2.68, 2.59], [1.23, 0.44, 9.3], [7.18, 7.2, 5.05]]}}, "density": {"method": "The volume that VASP's r²SCAN+rVV10 gave after the learned potential's quench.", "known_error": "It was 4% from the measured density (root mean square) in 45 oxide glasses and dense films.", "g_per_cm3": 4.38}, "thermal_conductivity": {"method": "Calculated by the harmonic theory of Allen and Feldman, in r²SCAN+rVV10 without spin, by our plane-wave PAW DFT code. That relaxed the cell's atoms again at its volume, to 0.003 eV/Å, and found its force constants by perturbation theory, at 500 eV and Γ. They were interpolated to 4×4×4 wavevectors, with the long-ranged forces of the Born charges. A mode's diffusivity sums its couplings to the others by the heat flux, and we gave that sum's delta function a Gaussian's standard deviation of 1.1 meV, which is four spacings of the lower half of the modes. The modes have Bose–Einstein statistics, and the structure is frozen at every temperature. Anharmonicity, the long free paths of sound waves, any electrons' heat and a film's interfaces are left out.", "known_error": "It usually reads low, and it failed its check on films. For about 55 bulk oxide glasses at room temperature, it gave a median 0.8 of the measured value, and 0.65 to 1.1 for eight in ten. About a quarter of those were measured as diffusivities, which we multiplied by our own heat capacities. For 19 oxide and nitride films the median was 0.8 too, but that range was 0.5 to 1.6, and it predicted the changes between one laboratory's films no better than assuming none. In–Zn and In–Ga–Zn oxides read 0.45 to 0.75, and no oxide of Hf or Zr could be checked. Other temperatures are nearly unchecked, and the cold values can be much lower still, as Si₃N₄'s was at 100 K.", "cautions": ["Some of these results are doubtful; see the notes after them."], "at_300_k_w_per_m_k": 0.735, "along_x_y_and_z_at_300_k_w_per_m_k": [0.732, 0.69, 0.783], "by_temperature_w_per_m_k": {"100 K": 0.381, "150 K": 0.517, "200 K": 0.614, "250 K": 0.683, "300 K": 0.735, "400 K": 0.803, "500 K": 0.843, "600 K": 0.867}, "notes_on_the_results": {"cautions": ["In this cell, some interpolated modes away from Γ are imaginary, and are left out."]}}, "dielectric_response": {"method": "Perturbation theory in r²SCAN+rVV10 by our DFT code, on a shifted 2×2×2 mesh, with the ions' part from the harmonic modes at Γ. One soft mode can dominate that part in a cell.", "known_error": "These weren't themselves checked against measurements. In 356 oxide cells both constants were a median 2% above those of a method in VASP, whose static constant erred by about 25% against measured oxides. That one was 1.6 to 1.8 times too high for five of nine films with much La or Zr, and only 0.4 to 0.6 of the four highest measured constants, those of Nb₂O₅, SrTa₂O₆, LaLuO₃ and a bismuth borate.", "electronic_dielectric_constant": 4.29, "static_dielectric_constant": 21.6, "mean_born_charges_e": {"Ge": 3.72, "Nb": 6.03, "O": -2.39, "Zr": 5.5}}, "run_times": ["r²SCAN+rVV10 relaxation, perturbation theory with a field and Allen–Feldman sums in our DFT code (101 atoms): 617 s on 16 vCPUs (AMD EPYC)."]}